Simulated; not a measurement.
{"formula": "C3H6N7NaO2", "space_group": "C2/c", "property": "electric field gradients and quadrupole couplings", "method": {"name": "r²SCAN+rVV10", "program": "dft", "known_error": "In our tests on 74 crystals, 83 quadrupole couplings of various elements lay typically 10% from the measured ones, and within 25% four times in five, though small ones can be far off."}, "notes": ["The gradients are for atoms at rest. Vzz is the tensor's principal value of largest size. A coupling is the size of eQVzz/h, for the isotope's tabulated quadrupole moment Q (Stone, IAEA, INDC(NDS)-0833, 2021). A site's number counts its element's sites in the structure's order.", "Our tests had no ²H, and no ¹⁴N in a molecule. Where water or a CH₃, NH₃ or NH₄ group turns, a measured coupling is an average, and can be far smaller.", "The remaining notes are on the crystal's structure and ground state.", "The gap in r²SCAN+rVV10 is typically 20 to 30% too narrow, by our tests."], "caution": "Some of these results are doubtful; see the notes after them.", "values": {"sites": {"Na1": {"Vzz_1e21_V_per_m2": 1.31, "asymmetry": 0.45, "Vzz_axis": "at 89° to its shortest bond (to O)", "isotope": "23Na", "quadrupole_coupling_size_MHz": 3.3, "highest_NQR_line_MHz": 1.71}, "Na2": {"Vzz_1e21_V_per_m2": 1.28, "asymmetry": 0.39, "Vzz_axis": "along a (towards a neighbouring N)", "isotope": "23Na", "quadrupole_coupling_size_MHz": 3.22, "highest_NQR_line_MHz": 1.65}, "C1": {"Vzz_1e21_V_per_m2": 1.13, "asymmetry": 0.95}, "C2": {"Vzz_1e21_V_per_m2": -2.57, "asymmetry": 0.24}, "C3": {"Vzz_1e21_V_per_m2": -2.85, "asymmetry": 0.01}, "O1": {"Vzz_1e21_V_per_m2": -13.3, "asymmetry": 0.86, "isotope": "17O", "quadrupole_coupling_size_MHz": 8.22, "highest_NQR_line_MHz": 2.23}, "O2": {"Vzz_1e21_V_per_m2": -12.5, "asymmetry": 0.83, "isotope": "17O", "quadrupole_coupling_size_MHz": 7.76, "highest_NQR_line_MHz": 2.11}, "N1": {"Vzz_1e21_V_per_m2": -7.55, "asymmetry": 0.67, "isotope": "14N", "quadrupole_coupling_size_MHz": 3.73, "highest_NQR_line_MHz": 3.43}, "N2": {"Vzz_1e21_V_per_m2": -7.31, "asymmetry": 0.7, "isotope": "14N", "quadrupole_coupling_size_MHz": 3.61, "highest_NQR_line_MHz": 3.34}, "N3": {"Vzz_1e21_V_per_m2": -5.23, "asymmetry": 0.33, "isotope": "14N", "quadrupole_coupling_size_MHz": 2.58, "highest_NQR_line_MHz": 2.15}, "N4": {"Vzz_1e21_V_per_m2": -8.48, "asymmetry": 0.6, "isotope": "14N", "quadrupole_coupling_size_MHz": 4.19, "highest_NQR_line_MHz": 3.78}, "N5": {"Vzz_1e21_V_per_m2": -8.25, "asymmetry": 0.64, "isotope": "14N", "quadrupole_coupling_size_MHz": 4.08, "highest_NQR_line_MHz": 3.71}, "N6": {"Vzz_1e21_V_per_m2": -8.5, "asymmetry": 0.61, "isotope": "14N", "quadrupole_coupling_size_MHz": 4.2, "highest_NQR_line_MHz": 3.79}, "N7": {"Vzz_1e21_V_per_m2": -9.41, "asymmetry": 0.42, "isotope": "14N", "quadrupole_coupling_size_MHz": 4.65, "highest_NQR_line_MHz": 3.98}, "H1": {"Vzz_1e21_V_per_m2": 3.49, "asymmetry": 0.13, "isotope": "2H", "quadrupole_coupling_size_MHz": 0.242, "highest_NQR_line_MHz": 0.189}, "H2": {"Vzz_1e21_V_per_m2": 3.34, "asymmetry": 0.15, "isotope": "2H", "quadrupole_coupling_size_MHz": 0.231, "highest_NQR_line_MHz": 0.182}, "H3": {"Vzz_1e21_V_per_m2": 2.85, "asymmetry": 0.11, "isotope": "2H", "quadrupole_coupling_size_MHz": 0.197, "highest_NQR_line_MHz": 0.153}, "H4": {"Vzz_1e21_V_per_m2": 3.18, "asymmetry": 0.15, "isotope": "2H", "quadrupole_coupling_size_MHz": 0.22, "highest_NQR_line_MHz": 0.173}, "H5": {"Vzz_1e21_V_per_m2": 3.66, "asymmetry": 0.13, "isotope": "2H", "quadrupole_coupling_size_MHz": 0.253, "highest_NQR_line_MHz": 0.198}, "H6": {"Vzz_1e21_V_per_m2": 2.67, "asymmetry": 0.11, "isotope": "2H", "quadrupole_coupling_size_MHz": 0.185, "highest_NQR_line_MHz": 0.144}}}, "structure": {"cell": {"a": 12.855, "b": 10.727, "c": 12.511, "beta": 119.43}, "sites": [["Na", "4a", 0, 0, 0], ["Na", "4e", 0, 0.0069, 0.25], ["C", "8f", 0.0028, 0.4866, 0.8769], ["C", "8f", 0.1714, 0.3464, 0.7103], ["C", "8f", 0.2117, 0.4558, 0.2291], ["O", "8f", 0.0827, 0.1407, 0.4215], ["O", "8f", 0.0818, 0.1356, 0.9116], ["N", "8f", 0.0509, 0.4002, 0.4018], ["N", "8f", 0.0837, 0.3962, 0.9149], ["N", "8f", 0.1191, 0.4617, 0.6832], ["N", "8f", 0.1687, 0.4226, 0.4585], ["N", "8f", 0.1877, 0.4572, 0.966], ["N", "8f", 0.1868, 0.0164, 0.2194], ["N", "8f", 0.2129, 0.1429, 0.2315], ["H", "8f", 0.0542, 0.2269, 0.4045], ["H", "8f", 0.0831, 0.227, 0.9147], ["H", "8f", 0.1205, 0.2609, 0.6853], ["H", "8f", 0.1663, 0.1102, 0.9583], ["H", "8f", 0.1696, 0.1457, 0.4609], ["H", "8f", 0.1976, 0.356, 0.2215]], "relaxed_in": "r²SCAN+rVV10", "starting_structure": "a measured one from the Crystallography Open Database"}, "ground_state": {"method": "r²SCAN+rVV10", "program": "dft", "energy_above_hull_meV_per_atom": 222, "magnetic_order": "none"}, "notes_on_the_results": {"notes": ["Where the asymmetry is near 1, Vzz's sign and axis say little."]}, "run_times": {"this_property": ["r²SCAN+rVV10 single point with electric field gradients (76 atoms, 63 k-points): 28 s on 16 vCPUs (AMD EPYC)."]}}